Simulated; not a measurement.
{"material": "amorphous B₀.₆Tm₀.₄O₁.₅ on 4H-SiC", "family": "amorphous insulators on GaN and silicon carbide", "design": {"channel": "4H-SiC", "host": "B", "guest": "Tm", "share": 0.4, "nitrogen": 0}, "what": "one periodic stack of amorphous B₀.₆Tm₀.₄O₁.₅ and 4H-SiC(0001), with two interfaces", "formula": "Tm17B25C120H24O75Si120", "method": "Quenched from the melt with the learned potential PET-MAD, and partly relaxed in r²SCAN (our DFT code) with the channel's inner planes held. The barriers use this stack's line-up, HSE06 edges for the channel, and dielectric-dependent PBE0 edges for the vibrating glass. The channel is two mirrored halves, whose backs are capped with hydrogen and face each other across a gap.", "check_against_measurements": {"summary": "Barriers for holes were compared with 18 photoemission values from three groups, mostly of simple oxides on GaN. A change of insulator within one group's values was 0.63 eV off, against 1.03 eV for predicting no change, but among the metal oxides alone it was hardly better than predicting no change. Barriers for electrons failed the same check (1.6 eV off, no better than no change), and oxynitrides, the interface's own dipole and the other properties are unchecked.", "properties": {"barrier for holes": {"bar": "missed, with an error in a change of 0.63 eV, where 0.5 was allowed and predicting no change gives 1.03", "least_change_taken_as_resolved": "0.65 eV"}}, "failed": {"barrier for electrons": "an error in a change of 1.63 eV, against a bar of 0.50 and 1.60 for predicting no change"}}, "known_limit": "Against 12 measured cases on GaN and SiC, ten of this method's conduction edges were within about 0.8 eV, as often high as low. MgO's was about 3 eV too low, and that of an oxide of Al and Ti 1.5 eV too high. So a change in the barrier for electrons between insulators was no better than predicting none. Where our DFT code holds a lanthanide's 4f shell in the core, it uses pslibrary's PAW files with an added f projector. That projector was set by agreement with VASP, so a repeat in VASP isn't wholly independent.", "caveats": ["The learned potential treated Tm as Lu. DFT has Tm with its 4f shell in the core, so the edges leave out any 4f levels.", "By our own rule, a cell is partly crystallised if its cations' strongest Bragg peak is over half a perfect crystal's. Glassy ones have 0.15 to 0.4 of it, and some lie between.", "The hybrid's gaps of these glasses can miss those of real films by about 2 eV either way. Silica's is 9.9 eV against a measured 8.9 (Afanas'ev and Stesmans, 2000), and MgO's barriers on GaN are 2.3 eV for holes and 0.1 for electrons, against a measured 1.2 and 2.8 (Supardan and colleagues, 2019)."], "quench_ps": 13.8, "partly_crystallised": false, "strongest_bragg_peak_of_the_cations": 0.15, "barriers_ev": {"electrons": 1.613, "holes": 2.88}, "r2scan_gap_at_one_k_point_ev": 2.85, "largest_force_left_ev_angstrom": 0.148, "structure_from_learned_potential": {"lattice_angstrom": [[9.228, 5.328, 0.0], [-9.228, 5.328, 0.0], [0.0, 0.0, 44.315]], "sites_fractional": [["Si", 0.9944, 0.5068, 0.6203], ["Si", 0.1675, 0.84, 0.6176], ["Si", 0.0013, 0.0037, 0.6158], ["Si", 0.1628, 0.3286, 0.6175], ["Si", 0.3336, 0.6636, 0.6196], ["Si", 0.3307, 0.1672, 0.6157], ["Si", 0.4957, 0.5016, 0.6179], ["Si", 0.6679, 0.8395, 0.6181], ["Si", 0.4881, 0.0048, 0.6211], ["Si", 0.6638, 0.3355, 0.6195], ["Si", 0.8329, 0.6656, 0.6182], ["Si", 0.8266, 0.1618, 0.6191], ["C", 0.167, 0.6688, 0.606], ["C", 0.3311, 0.0021, 0.6021], ["C", 0.1657, 0.168, 0.6018], ["C", 0.3281, 0.4977, 0.6036], ["C", 0.497, 0.8371, 0.6065], ["C", 0.4981, 0.3364, 0.6042], ["C", 0.6654, 0.6694, 0.6053], ["C", 0.8332, 0.0018, 0.603], ["C", 0.6613, 0.1652, 0.6059], ["C", 0.8299, 0.4996, 0.6035], ["C", 0.998, 0.834, 0.6039], ["C", 0.9953, 0.3349, 0.607], ["Si", 0.1669, 0.6669, 0.5624], ["Si", 0.3335, 0.0001, 0.5608], ["Si", 0.1668, 0.167, 0.5603], ["Si", 0.3322, 0.4993, 0.5614], ["Si", 0.4991, 0.8346, 0.5626], ["Si", 0.5, 0.3341, 0.5616], ["Si", 0.6667, 0.6672, 0.562], ["Si", 0.8331, 0.0003, 0.561], ["Si", 0.6652, 0.1659, 0.5625], ["Si", 0.8327, 0.4996, 0.5616], ["Si", 0.9997, 0.8333, 0.5614], ["Si", 0.9987, 0.3339, 0.5626], ["C", 0.1667, 0.5, 0.5475], ["C", 0.3333, 0.8333, 0.5475], ["C", 0.1667, 1.0, 0.5475], ["C", 0.3333, 0.3333, 0.5475], ["C", 0.5, 0.6667, 0.5475], ["C", 0.5, 0.1667, 0.5475], ["C", 0.6667, 0.5, 0.5475], ["C", 0.8333, 0.8333, 0.5475], ["C", 0.6667, 1.0, 0.5475], ["C", 0.8333, 0.3333, 0.5475], ["C", 0.0, 0.6667, 0.5475], ["C", 0.0, 0.1667, 0.5475], ["Si", 0.1667, 0.5, 0.5048], ["Si", 0.3333, 0.8333, 0.5048], ["Si", 0.1667, 1.0, 0.5048], ["Si", 0.3333, 0.3333, 0.5048], ["Si", 0.5, 0.6667, 0.5048], ["Si", 0.5, 0.1667, 0.5048], ["Si", 0.6667, 0.5, 0.5048], ["Si", 0.8333, 0.8333, 0.5048], ["Si", 0.6667, 1.0, 0.5048], ["Si", 0.8333, 0.3333, 0.5048], ["Si", 0.0, 0.6667, 0.5048], ["Si", 0.0, 0.1667, 0.5048], ["C", 0.1667, 0.6667, 0.4905], ["C", 0.3333, 0.0, 0.4905], ["C", 0.1667, 0.1667, 0.4905], ["C", 0.3333, 0.5, 0.4905], ["C", 0.5, 0.8333, 0.4905], ["C", 0.5, 0.3333, 0.4905], ["C", 0.6667, 0.6667, 0.4905], ["C", 0.8333, 0.0, 0.4905], ["C", 0.6667, 0.1667, 0.4905], ["C", 0.8333, 0.5, 0.4905], ["C", 0.0, 0.8333, 0.4905], ["C", 0.0, 0.3333, 0.4905], ["Si", 0.1667, 0.6667, 0.4479], ["Si", 0.3333, 0.0, 0.4479], ["Si", 0.1667, 0.1667, 0.4479], ["Si", 0.3333, 0.5, 0.4479], ["Si", 0.5, 0.8333, 0.4479], ["Si", 0.5, 0.3333, 0.4479], ["Si", 0.6667, 0.6667, 0.4479], ["Si", 0.8333, 0.0, 0.4479], ["Si", 0.6667, 0.1667, 0.4479], ["Si", 0.8333, 0.5, 0.4479], ["Si", 0.0, 0.8333, 0.4479], ["Si", 0.0, 0.3333, 0.4479], ["C", 1.0, 0.5, 0.4339], ["C", 0.1667, 0.8333, 0.4339], ["C", 0.0, 0.0, 0.4339], ["C", 0.1667, 0.3333, 0.4339], ["C", 0.3333, 0.6667, 0.4339], ["C", 0.3333, 0.1667, 0.4339], ["C", 0.5, 0.5, 0.4339], ["C", 0.6667, 0.8333, 0.4339], ["C", 0.5, 1.0, 0.4339], ["C", 0.6667, 0.3333, 0.4339], ["C", 0.8333, 0.6667, 0.4339], ["C", 0.8333, 0.1667, 0.4339], ["Si", 1.0, 0.5, 0.3911], ["Si", 0.1667, 0.8333, 0.3911], ["Si", 0.0, 0.0, 0.3911], ["Si", 0.1667, 0.3333, 0.3911], ["Si", 0.3333, 0.6667, 0.3911], ["Si", 0.3333, 0.1667, 0.3911], ["Si", 0.5, 0.5, 0.3911], ["Si", 0.6667, 0.8333, 0.3911], ["Si", 0.5, 1.0, 0.3911], ["Si", 0.6667, 0.3333, 0.3911], ["Si", 0.8333, 0.6667, 0.3911], ["Si", 0.8333, 0.1667, 0.3911], ["C", 0.1667, 0.6667, 0.3769], ["C", 0.3333, 0.0, 0.3769], ["C", 0.1667, 0.1667, 0.3769], ["C", 0.3333, 0.5, 0.3769], ["C", 0.5, 0.8333, 0.3769], ["C", 0.5, 0.3333, 0.3769], ["C", 0.6667, 0.6667, 0.3769], ["C", 0.8333, 0.0, 0.3769], ["C", 0.6667, 0.1667, 0.3769], ["C", 0.8333, 0.5, 0.3769], ["C", 0.0, 0.8333, 0.3769], ["C", 0.0, 0.3333, 0.3769], ["H", 0.1667, 0.6667, 0.3528], ["H", 0.3333, 0.0, 0.3528], ["H", 0.1667, 0.1667, 0.3528], ["H", 0.3333, 0.5, 0.3528], ["H", 0.5, 0.8333, 0.3528], ["H", 0.5, 0.3333, 0.3528], ["H", 0.6667, 0.6667, 0.3528], ["H", 0.8333, 0.0, 0.3528], ["H", 0.6667, 0.1667, 0.3528], ["H", 0.8333, 0.5, 0.3528], ["H", 0.0, 0.8333, 0.3528], ["H", 0.0, 0.3333, 0.3528], ["Si", 0.999, 0.5011, 0.9992], ["Si", 0.1656, 0.8341, 0.0019], ["Si", 0.0029, 0.9993, 0.0049], ["Si", 0.1674, 0.3338, 0.0009], ["Si", 0.3327, 0.669, 0.9987], ["Si", 0.3339, 0.1684, 0.9985], ["Si", 0.5011, 0.5028, 0.998], ["Si", 0.6699, 0.8327, 0.9989], ["Si", 0.5044, 0.0026, 0.9973], ["Si", 0.6646, 0.3388, 0.9997], ["Si", 0.8383, 0.6721, 0.0009], ["Si", 0.8381, 0.1703, 0.0024], ["C", 0.1657, 0.667, 0.0139], ["C", 0.3368, 0.0013, 0.0127], ["C", 0.1691, 0.1684, 0.015], ["C", 0.3343, 0.5023, 0.0133], ["C", 0.5031, 0.8359, 0.0124], ["C", 0.4978, 0.3349, 0.0137], ["C", 0.669, 0.6676, 0.0137], ["C", 0.8342, 0.0007, 0.015], ["C", 0.6676, 0.1697, 0.0132], ["C", 0.8341, 0.5031, 0.0139], ["C", 0.0015, 0.8332, 0.0171], ["C", 0.0028, 0.3376, 0.0148], ["Si", 0.1663, 0.6663, 0.0566], ["Si", 0.3347, 0.0005, 0.0562], ["Si", 0.168, 0.1676, 0.0574], ["Si", 0.3338, 0.5006, 0.0563], ["Si", 0.5006, 0.834, 0.0559], ["Si", 0.4994, 0.3338, 0.0563], ["Si", 0.6668, 0.6665, 0.0565], ["Si", 0.8327, 0.9996, 0.0574], ["Si", 0.6659, 0.1668, 0.0564], ["Si", 0.8334, 0.5007, 0.0567], ["Si", 0.9999, 0.8325, 0.0584], ["Si", 0.0008, 0.3347, 0.0572], ["C", 0.1667, 0.5, 0.0709], ["C", 0.3333, 0.8333, 0.0709], ["C", 0.1667, 1.0, 0.0709], ["C", 0.3333, 0.3333, 0.0709], ["C", 0.5, 0.6667, 0.0709], ["C", 0.5, 0.1667, 0.0709], ["C", 0.6667, 0.5, 0.0709], ["C", 0.8333, 0.8333, 0.0709], ["C", 0.6667, 1.0, 0.0709], ["C", 0.8333, 0.3333, 0.0709], ["C", 0.0, 0.6667, 0.0709], ["C", 0.0, 0.1667, 0.0709], ["Si", 0.1667, 0.5, 0.1136], ["Si", 0.3333, 0.8333, 0.1136], ["Si", 0.1667, 1.0, 0.1136], ["Si", 0.3333, 0.3333, 0.1136], ["Si", 0.5, 0.6667, 0.1136], ["Si", 0.5, 0.1667, 0.1136], ["Si", 0.6667, 0.5, 0.1136], ["Si", 0.8333, 0.8333, 0.1136], ["Si", 0.6667, 1.0, 0.1136], ["Si", 0.8333, 0.3333, 0.1136], ["Si", 0.0, 0.6667, 0.1136], ["Si", 0.0, 0.1667, 0.1136], ["C", 0.1667, 0.6667, 0.1279], ["C", 0.3333, 0.0, 0.1279], ["C", 0.1667, 0.1667, 0.1279], ["C", 0.3333, 0.5, 0.1279], ["C", 0.5, 0.8333, 0.1279], ["C", 0.5, 0.3333, 0.1279], ["C", 0.6667, 0.6667, 0.1279], ["C", 0.8333, 0.0, 0.1279], ["C", 0.6667, 0.1667, 0.1279], ["C", 0.8333, 0.5, 0.1279], ["C", 0.0, 0.8333, 0.1279], ["C", 0.0, 0.3333, 0.1279], ["Si", 0.1667, 0.6667, 0.1705], ["Si", 0.3333, 0.0, 0.1705], ["Si", 0.1667, 0.1667, 0.1705], ["Si", 0.3333, 0.5, 0.1705], ["Si", 0.5, 0.8333, 0.1705], ["Si", 0.5, 0.3333, 0.1705], ["Si", 0.6667, 0.6667, 0.1705], ["Si", 0.8333, 0.0, 0.1705], ["Si", 0.6667, 0.1667, 0.1705], ["Si", 0.8333, 0.5, 0.1705], ["Si", 0.0, 0.8333, 0.1705], ["Si", 0.0, 0.3333, 0.1705], ["C", 1.0, 0.5, 0.1845], ["C", 0.1667, 0.8333, 0.1845], ["C", 0.0, 0.0, 0.1845], ["C", 0.1667, 0.3333, 0.1845], ["C", 0.3333, 0.6667, 0.1845], ["C", 0.3333, 0.1667, 0.1845], ["C", 0.5, 0.5, 0.1845], ["C", 0.6667, 0.8333, 0.1845], ["C", 0.5, 1.0, 0.1845], ["C", 0.6667, 0.3333, 0.1845], ["C", 0.8333, 0.6667, 0.1845], ["C", 0.8333, 0.1667, 0.1845], ["Si", 1.0, 0.5, 0.2273], ["Si", 0.1667, 0.8333, 0.2273], ["Si", 0.0, 0.0, 0.2273], ["Si", 0.1667, 0.3333, 0.2273], ["Si", 0.3333, 0.6667, 0.2273], ["Si", 0.3333, 0.1667, 0.2273], ["Si", 0.5, 0.5, 0.2273], ["Si", 0.6667, 0.8333, 0.2273], ["Si", 0.5, 1.0, 0.2273], ["Si", 0.6667, 0.3333, 0.2273], ["Si", 0.8333, 0.6667, 0.2273], ["Si", 0.8333, 0.1667, 0.2273], ["C", 0.1667, 0.6667, 0.2415], ["C", 0.3333, 0.0, 0.2415], ["C", 0.1667, 0.1667, 0.2415], ["C", 0.3333, 0.5, 0.2415], ["C", 0.5, 0.8333, 0.2415], ["C", 0.5, 0.3333, 0.2415], ["C", 0.6667, 0.6667, 0.2415], ["C", 0.8333, 0.0, 0.2415], ["C", 0.6667, 0.1667, 0.2415], ["C", 0.8333, 0.5, 0.2415], ["C", 0.0, 0.8333, 0.2415], ["C", 0.0, 0.3333, 0.2415], ["H", 0.1667, 0.6667, 0.2656], ["H", 0.3333, 0.0, 0.2656], ["H", 0.1667, 0.1667, 0.2656], ["H", 0.3333, 0.5, 0.2656], ["H", 0.5, 0.8333, 0.2656], ["H", 0.5, 0.3333, 0.2656], ["H", 0.6667, 0.6667, 0.2656], ["H", 0.8333, 0.0, 0.2656], ["H", 0.6667, 0.1667, 0.2656], ["H", 0.8333, 0.5, 0.2656], ["H", 0.0, 0.8333, 0.2656], ["H", 0.0, 0.3333, 0.2656], ["O", 0.5064, 0.0763, 0.7296], ["O", 0.211, 0.743, 0.8987], ["B", 0.4048, 0.5631, 0.67], ["O", 0.6719, 0.0473, 0.9171], ["Tm", 0.2291, 0.7397, 0.8484], ["O", 0.277, 0.0236, 0.6975], ["O", 0.698, 0.7339, 0.714], ["B", 0.3995, 0.4373, 0.717], ["O", 0.8723, 0.7547, 0.7623], ["O", 0.8653, 0.6809, 0.8958], ["Tm", 0.7962, 0.3024, 0.9384], ["O", 0.3913, 0.4586, 0.7895], ["O", 0.4579, 0.0622, 0.9095], ["O", 0.1599, 0.2951, 0.6544], ["B", 0.9334, 0.8351, 0.8963], ["O", 0.3764, 0.5307, 0.6998], ["O", 0.3378, 0.7544, 0.8032], ["Tm", 0.7486, 0.5651, 0.7273], ["O", 0.3225, 0.6776, 0.9628], ["B", 0.7833, 0.812, 0.7661], ["B", 0.4414, 0.9664, 0.7464], ["O", 0.8912, 0.4402, 0.9041], ["O", 0.19, 0.4227, 0.9156], ["Tm", 0.6538, 0.6234, 0.9267], ["B", 0.0637, 0.2326, 0.8039], ["O", 0.0975, 0.2648, 0.8325], ["B", 0.4226, 0.5901, 0.8553], ["O", 0.3239, 0.1633, 0.9622], ["O", 0.2909, 0.3709, 0.7394], ["B", 0.9258, 0.609, 0.6717], ["O", 0.3474, 0.2304, 0.8821], ["O", 0.8714, 0.7072, 0.9625], ["O", 0.4802, 0.9057, 0.855], ["O", 0.7899, 0.3478, 0.8047], ["B", 0.9144, 0.0031, 0.8205], ["O", 0.984, 0.4916, 0.9622], ["O", 0.1329, 0.8347, 0.965], ["B", 0.1142, 0.1601, 0.666], ["O", 0.1839, 0.8728, 0.6538], ["O", 0.9161, 0.2871, 0.7291], ["Tm", 0.5358, 0.2284, 0.6935], ["O", 0.3166, 0.1452, 0.6526], ["O", 0.6902, 0.8358, 0.9623], ["O", 0.7982, 0.9609, 0.8377], ["B", 0.7628, 0.8738, 0.718], ["O", 0.4888, 0.8778, 0.7615], ["B", 0.0082, 0.8494, 0.9559], ["O", 0.1571, 0.3181, 0.9643], ["O", 0.3496, 0.6417, 0.6561], ["Tm", 0.1951, 0.3185, 0.874], ["O", 0.687, 0.8649, 0.6551], ["Tm", 0.006, 0.1644, 0.7363], ["Tm", 0.4737, 0.1059, 0.8564], ["B", 0.1027, 0.9476, 0.8461], ["O", 0.8155, 0.6154, 0.8284], ["O", 0.5874, 0.4429, 0.8952], ["O", 0.0454, 0.9262, 0.8739], ["Tm", 0.7758, 0.4649, 0.8675], ["O", 0.8816, 0.4586, 0.7574], ["O", 0.5135, 0.0113, 0.9595], ["B", 0.1856, 0.0614, 0.7112], ["O", 0.4809, 0.5101, 0.6546], ["O", 0.5424, 0.6956, 0.8409], ["O", 0.0994, 0.1769, 0.9184], ["B", 0.5423, 0.035, 0.9288], ["O", 0.8496, 0.6614, 0.6546], ["O", 0.1363, 0.1498, 0.6969], ["O", 0.036, 0.8777, 0.9241], ["O", 0.415, 0.458, 0.8609], ["B", 0.846, 0.3608, 0.7324], ["O", 0.1355, 0.3048, 0.778], ["B", 0.7025, 0.2277, 0.822], ["O", 0.535, 0.7064, 0.9043], ["Tm", 0.0198, 0.6453, 0.9237], ["O", 0.9341, 0.6309, 0.7012], ["O", 0.7164, 0.2369, 0.853], ["O", 0.5049, 0.403, 0.7136], ["Tm", 0.5973, 0.5408, 0.8102], ["O", 0.5101, 0.5162, 0.9619], ["B", 0.3536, 0.8162, 0.7768], ["O", 0.4478, 0.0176, 0.6579], ["B", 0.1512, 0.3071, 0.9342], ["O", 0.6559, 0.3342, 0.6553], ["B", 0.2975, 0.0052, 0.665], ["O", 0.019, 0.0307, 0.6527], ["O", 0.6787, 0.7649, 0.7871], ["B", 0.7694, 0.9949, 0.6693], ["O", 0.9855, 0.5339, 0.6566], ["Tm", 0.8567, 0.012, 0.939], ["O", 0.9993, 0.5853, 0.8504], ["O", 0.2366, 0.9644, 0.8408], ["B", 0.7759, 0.4167, 0.7795], ["B", 0.4824, 0.3705, 0.8721], ["O", 0.2906, 0.8844, 0.7606], ["O", 0.5921, 0.1017, 0.8104], ["B", 0.9547, 0.6397, 0.8271], ["Tm", 0.0886, 0.8801, 0.7762], ["O", 0.6719, 0.4528, 0.7755], ["O", 0.1385, 0.0358, 0.7402], ["O", 0.8273, 0.8795, 0.901], ["O", 0.8139, 0.1273, 0.656], ["Tm", 0.6507, 0.8893, 0.8775], ["O", 0.0607, 0.7215, 0.807], ["O", 0.8145, 0.9344, 0.7474], ["O", 0.546, 0.3461, 0.8452], ["O", 0.2948, 0.5826, 0.8625], ["Tm", 0.5808, 0.8866, 0.8095], ["Tm", 0.3268, 0.6498, 0.9175], ["O", 0.8541, 0.1751, 0.9655], ["O", 0.6669, 0.3503, 0.9633], ["O", 0.025, 0.9629, 0.8212], ["O", 0.8073, 0.994, 0.699], ["Tm", 0.2611, 0.0779, 0.9205], ["B", 0.2869, 0.3883, 0.7701], ["O", 0.7347, 0.351, 0.7158], ["O", 0.9421, 0.0985, 0.796], ["O", 0.002, 0.9738, 0.9678]]}, "structure_after_r2scan": {"lattice_angstrom": [[9.228, 5.328, 0.0], [-9.228, 5.328, 0.0], [0.0, 0.0, 44.315]], "sites_fractional": [["Si", 0.9954, 0.5044, 0.62], ["Si", 0.1676, 0.8373, 0.6175], ["Si", 0.0012, 0.0016, 0.6158], ["Si", 0.1633, 0.3263, 0.6178], ["Si", 0.3338, 0.6611, 0.6197], ["Si", 0.3311, 0.1653, 0.6156], ["Si", 0.4969, 0.5, 0.6177], ["Si", 0.668, 0.8365, 0.6181], ["Si", 0.4894, 0.0024, 0.6205], ["Si", 0.665, 0.334, 0.6195], ["Si", 0.8343, 0.6642, 0.6182], ["Si", 0.8265, 0.1592, 0.6194], ["C", 0.1679, 0.6668, 0.606], ["C", 0.3314, 0.0001, 0.602], ["C", 0.166, 0.1661, 0.6019], ["C", 0.3285, 0.4956, 0.6037], ["C", 0.4973, 0.8347, 0.6066], ["C", 0.4987, 0.3345, 0.6043], ["C", 0.6666, 0.6677, 0.6052], ["C", 0.8331, 0.9998, 0.6031], ["C", 0.6624, 0.1638, 0.6058], ["C", 0.8306, 0.4981, 0.6034], ["C", 0.9986, 0.8328, 0.6039], ["C", 0.9957, 0.3325, 0.6074], ["Si", 0.1671, 0.6666, 0.5624], ["Si", 0.3334, 0.9998, 0.5607], ["Si", 0.1669, 0.1667, 0.5604], ["Si", 0.3319, 0.4988, 0.5615], ["Si", 0.4991, 0.8341, 0.5626], ["Si", 0.5, 0.3338, 0.5617], ["Si", 0.667, 0.6669, 0.562], ["Si", 0.8331, 1.0, 0.5611], ["Si", 0.6655, 0.1657, 0.5625], ["Si", 0.8327, 0.4993, 0.5616], ["Si", 0.9997, 0.8331, 0.5614], ["Si", 0.9987, 0.3333, 0.5627], ["C", 0.1667, 0.5, 0.5475], ["C", 0.3333, 0.8333, 0.5475], ["C", 0.1667, 1.0, 0.5475], ["C", 0.3333, 0.3333, 0.5475], ["C", 0.5, 0.6667, 0.5475], ["C", 0.5, 0.1667, 0.5475], ["C", 0.6667, 0.5, 0.5475], ["C", 0.8333, 0.8333, 0.5475], ["C", 0.6667, 1.0, 0.5475], ["C", 0.8333, 0.3333, 0.5475], ["C", 0.0, 0.6667, 0.5475], ["C", 0.0, 0.1667, 0.5475], ["Si", 0.1667, 0.5, 0.5048], ["Si", 0.3333, 0.8333, 0.5048], ["Si", 0.1667, 1.0, 0.5048], ["Si", 0.3333, 0.3333, 0.5048], ["Si", 0.5, 0.6667, 0.5048], ["Si", 0.5, 0.1667, 0.5048], ["Si", 0.6667, 0.5, 0.5048], ["Si", 0.8333, 0.8333, 0.5048], ["Si", 0.6667, 1.0, 0.5048], ["Si", 0.8333, 0.3333, 0.5048], ["Si", 0.0, 0.6667, 0.5048], ["Si", 0.0, 0.1667, 0.5048], ["C", 0.1667, 0.6667, 0.4905], ["C", 0.3333, 0.0, 0.4905], ["C", 0.1667, 0.1667, 0.4905], ["C", 0.3333, 0.5, 0.4905], ["C", 0.5, 0.8333, 0.4905], ["C", 0.5, 0.3333, 0.4905], ["C", 0.6667, 0.6667, 0.4905], ["C", 0.8333, 0.0, 0.4905], ["C", 0.6667, 0.1667, 0.4905], ["C", 0.8333, 0.5, 0.4905], ["C", 0.0, 0.8333, 0.4905], ["C", 0.0, 0.3333, 0.4905], ["Si", 0.1667, 0.6667, 0.4479], ["Si", 0.3333, 0.0, 0.4479], ["Si", 0.1667, 0.1667, 0.4479], ["Si", 0.3333, 0.5, 0.4479], ["Si", 0.5, 0.8333, 0.4479], ["Si", 0.5, 0.3333, 0.4479], ["Si", 0.6667, 0.6667, 0.4479], ["Si", 0.8333, 0.0, 0.4479], ["Si", 0.6667, 0.1667, 0.4479], ["Si", 0.8333, 0.5, 0.4479], ["Si", 0.0, 0.8333, 0.4479], ["Si", 0.0, 0.3333, 0.4479], ["C", 1.0, 0.5, 0.4339], ["C", 0.1667, 0.8333, 0.4339], ["C", 0.0, 0.0, 0.4339], ["C", 0.1667, 0.3333, 0.4339], ["C", 0.3333, 0.6667, 0.4339], ["C", 0.3333, 0.1667, 0.4339], ["C", 0.5, 0.5, 0.4339], ["C", 0.6667, 0.8333, 0.4339], ["C", 0.5, 1.0, 0.4339], ["C", 0.6667, 0.3333, 0.4339], ["C", 0.8333, 0.6667, 0.4339], ["C", 0.8333, 0.1667, 0.4339], ["Si", 1.0, 0.5, 0.3911], ["Si", 0.1667, 0.8333, 0.3911], ["Si", 0.0, 0.0, 0.3911], ["Si", 0.1667, 0.3333, 0.3911], ["Si", 0.3333, 0.6667, 0.3911], ["Si", 0.3333, 0.1667, 0.3911], ["Si", 0.5, 0.5, 0.3911], ["Si", 0.6667, 0.8333, 0.3911], ["Si", 0.5, 1.0, 0.3911], ["Si", 0.6667, 0.3333, 0.3911], ["Si", 0.8333, 0.6667, 0.3911], ["Si", 0.8333, 0.1667, 0.3911], ["C", 0.1667, 0.6667, 0.3769], ["C", 0.3333, 0.0, 0.3769], ["C", 0.1667, 0.1667, 0.3769], ["C", 0.3333, 0.5, 0.3769], ["C", 0.5, 0.8333, 0.3769], ["C", 0.5, 0.3333, 0.3769], ["C", 0.6667, 0.6667, 0.3769], ["C", 0.8333, 0.0, 0.3769], ["C", 0.6667, 0.1667, 0.3769], ["C", 0.8333, 0.5, 0.3769], ["C", 0.0, 0.8333, 0.3769], ["C", 0.0, 0.3333, 0.3769], ["H", 0.1667, 0.6667, 0.3528], ["H", 0.3333, 0.0, 0.3528], ["H", 0.1667, 0.1667, 0.3528], ["H", 0.3333, 0.5, 0.3528], ["H", 0.5, 0.8333, 0.3528], ["H", 0.5, 0.3333, 0.3528], ["H", 0.6667, 0.6667, 0.3528], ["H", 0.8333, 0.0, 0.3528], ["H", 0.6667, 0.1667, 0.3528], ["H", 0.8333, 0.5, 0.3528], ["H", 0.0, 0.8333, 0.3528], ["H", 0.0, 0.3333, 0.3528], ["Si", 0.9983, 0.4983, 0.9997], ["Si", 0.1665, 0.8324, 0.0022], ["Si", 0.0039, 0.9978, 0.0044], ["Si", 0.1669, 0.3318, 0.0008], ["Si", 0.3317, 0.6678, 0.9987], ["Si", 0.3345, 0.1673, 0.9987], ["Si", 0.5003, 0.5016, 0.9978], ["Si", 0.6697, 0.8308, 0.9988], ["Si", 0.5052, 0.0018, 0.9976], ["Si", 0.6646, 0.3396, 0.9998], ["Si", 0.8385, 0.6703, 0.0011], ["Si", 0.8384, 0.1682, 0.0022], ["C", 0.1655, 0.6653, 0.0141], ["C", 0.3374, 0.0002, 0.0127], ["C", 0.1693, 0.1671, 0.0148], ["C", 0.3337, 0.501, 0.013], ["C", 0.503, 0.8345, 0.0123], ["C", 0.4976, 0.3343, 0.0137], ["C", 0.6689, 0.6659, 0.0136], ["C", 0.8348, 0.9989, 0.0147], ["C", 0.6683, 0.1695, 0.013], ["C", 0.8344, 0.5021, 0.0142], ["C", 0.0019, 0.8321, 0.017], ["C", 0.0028, 0.3353, 0.0149], ["Si", 0.1661, 0.6659, 0.0567], ["Si", 0.3348, 0.0002, 0.0562], ["Si", 0.1679, 0.1673, 0.0572], ["Si", 0.3335, 0.5002, 0.0561], ["Si", 0.5005, 0.8337, 0.0559], ["Si", 0.4992, 0.3337, 0.0563], ["Si", 0.6667, 0.6661, 0.0564], ["Si", 0.833, 0.9994, 0.0573], ["Si", 0.6662, 0.1669, 0.0563], ["Si", 0.8334, 0.5006, 0.0568], ["Si", 0.9998, 0.8323, 0.0584], ["Si", 0.0009, 0.3343, 0.0571], ["C", 0.1667, 0.5, 0.0709], ["C", 0.3333, 0.8333, 0.0709], ["C", 0.1667, 1.0, 0.0709], ["C", 0.3333, 0.3333, 0.0709], ["C", 0.5, 0.6667, 0.0709], ["C", 0.5, 0.1667, 0.0709], ["C", 0.6667, 0.5, 0.0709], ["C", 0.8333, 0.8333, 0.0709], ["C", 0.6667, 1.0, 0.0709], ["C", 0.8333, 0.3333, 0.0709], ["C", 0.0, 0.6667, 0.0709], ["C", 0.0, 0.1667, 0.0709], ["Si", 0.1667, 0.5, 0.1136], ["Si", 0.3333, 0.8333, 0.1136], ["Si", 0.1667, 1.0, 0.1136], ["Si", 0.3333, 0.3333, 0.1136], ["Si", 0.5, 0.6667, 0.1136], ["Si", 0.5, 0.1667, 0.1136], ["Si", 0.6667, 0.5, 0.1136], ["Si", 0.8333, 0.8333, 0.1136], ["Si", 0.6667, 1.0, 0.1136], ["Si", 0.8333, 0.3333, 0.1136], ["Si", 0.0, 0.6667, 0.1136], ["Si", 0.0, 0.1667, 0.1136], ["C", 0.1667, 0.6667, 0.1279], ["C", 0.3333, 0.0, 0.1279], ["C", 0.1667, 0.1667, 0.1279], ["C", 0.3333, 0.5, 0.1279], ["C", 0.5, 0.8333, 0.1279], ["C", 0.5, 0.3333, 0.1279], ["C", 0.6667, 0.6667, 0.1279], ["C", 0.8333, 0.0, 0.1279], ["C", 0.6667, 0.1667, 0.1279], ["C", 0.8333, 0.5, 0.1279], ["C", 0.0, 0.8333, 0.1279], ["C", 0.0, 0.3333, 0.1279], ["Si", 0.1667, 0.6667, 0.1705], ["Si", 0.3333, 0.0, 0.1705], ["Si", 0.1667, 0.1667, 0.1705], ["Si", 0.3333, 0.5, 0.1705], ["Si", 0.5, 0.8333, 0.1705], ["Si", 0.5, 0.3333, 0.1705], ["Si", 0.6667, 0.6667, 0.1705], ["Si", 0.8333, 0.0, 0.1705], ["Si", 0.6667, 0.1667, 0.1705], ["Si", 0.8333, 0.5, 0.1705], ["Si", 0.0, 0.8333, 0.1705], ["Si", 0.0, 0.3333, 0.1705], ["C", 1.0, 0.5, 0.1845], ["C", 0.1667, 0.8333, 0.1845], ["C", 0.0, 0.0, 0.1845], ["C", 0.1667, 0.3333, 0.1845], ["C", 0.3333, 0.6667, 0.1845], ["C", 0.3333, 0.1667, 0.1845], ["C", 0.5, 0.5, 0.1845], ["C", 0.6667, 0.8333, 0.1845], ["C", 0.5, 1.0, 0.1845], ["C", 0.6667, 0.3333, 0.1845], ["C", 0.8333, 0.6667, 0.1845], ["C", 0.8333, 0.1667, 0.1845], ["Si", 1.0, 0.5, 0.2273], ["Si", 0.1667, 0.8333, 0.2273], ["Si", 0.0, 0.0, 0.2273], ["Si", 0.1667, 0.3333, 0.2273], ["Si", 0.3333, 0.6667, 0.2273], ["Si", 0.3333, 0.1667, 0.2273], ["Si", 0.5, 0.5, 0.2273], ["Si", 0.6667, 0.8333, 0.2273], ["Si", 0.5, 1.0, 0.2273], ["Si", 0.6667, 0.3333, 0.2273], ["Si", 0.8333, 0.6667, 0.2273], ["Si", 0.8333, 0.1667, 0.2273], ["C", 0.1667, 0.6667, 0.2415], ["C", 0.3333, 0.0, 0.2415], ["C", 0.1667, 0.1667, 0.2415], ["C", 0.3333, 0.5, 0.2415], ["C", 0.5, 0.8333, 0.2415], ["C", 0.5, 0.3333, 0.2415], ["C", 0.6667, 0.6667, 0.2415], ["C", 0.8333, 0.0, 0.2415], ["C", 0.6667, 0.1667, 0.2415], ["C", 0.8333, 0.5, 0.2415], ["C", 0.0, 0.8333, 0.2415], ["C", 0.0, 0.3333, 0.2415], ["H", 0.1667, 0.6667, 0.2656], ["H", 0.3333, 0.0, 0.2656], ["H", 0.1667, 0.1667, 0.2656], ["H", 0.3333, 0.5, 0.2656], ["H", 0.5, 0.8333, 0.2656], ["H", 0.5, 0.3333, 0.2656], ["H", 0.6667, 0.6667, 0.2656], ["H", 0.8333, 0.0, 0.2656], ["H", 0.6667, 0.1667, 0.2656], ["H", 0.8333, 0.5, 0.2656], ["H", 0.0, 0.8333, 0.2656], ["H", 0.0, 0.3333, 0.2656], ["O", 0.5114, 0.0547, 0.7278], ["O", 0.2157, 0.728, 0.8982], ["B", 0.4065, 0.5595, 0.6699], ["O", 0.6692, 0.0308, 0.9166], ["Tm", 0.2362, 0.7264, 0.8479], ["O", 0.2828, 0.0203, 0.6976], ["O", 0.6992, 0.7231, 0.7145], ["B", 0.403, 0.4294, 0.7163], ["O", 0.8765, 0.7418, 0.7617], ["O", 0.8714, 0.6703, 0.8958], ["Tm", 0.7901, 0.2958, 0.9395], ["O", 0.3977, 0.446, 0.7891], ["O", 0.4592, 0.0534, 0.9095], ["O", 0.1626, 0.2918, 0.6547], ["B", 0.9383, 0.8251, 0.8964], ["O", 0.3795, 0.5244, 0.6997], ["O", 0.3444, 0.7401, 0.8028], ["Tm", 0.7468, 0.5492, 0.7276], ["O", 0.3196, 0.6769, 0.9627], ["B", 0.7855, 0.7965, 0.7655], ["B", 0.447, 0.9473, 0.7451], ["O", 0.8952, 0.4304, 0.905], ["O", 0.2056, 0.4193, 0.9158], ["Tm", 0.6621, 0.6139, 0.9271], ["B", 0.0718, 0.2211, 0.8035], ["O", 0.1042, 0.2524, 0.8322], ["B", 0.4349, 0.5816, 0.8552], ["O", 0.327, 0.162, 0.9622], ["O", 0.2967, 0.3629, 0.739], ["B", 0.9264, 0.6033, 0.6714], ["O", 0.3539, 0.2243, 0.8822], ["O", 0.8724, 0.703, 0.9624], ["O", 0.484, 0.8912, 0.855], ["O", 0.7944, 0.3338, 0.805], ["B", 0.9237, 0.9899, 0.8198], ["O", 0.9802, 0.4849, 0.9628], ["O", 0.135, 0.8303, 0.9652], ["B", 0.1173, 0.1562, 0.6661], ["O", 0.1857, 0.8697, 0.6538], ["O", 0.9199, 0.2768, 0.7302], ["Tm", 0.5391, 0.2149, 0.6926], ["O", 0.3168, 0.1414, 0.6527], ["O", 0.691, 0.8325, 0.9622], ["O", 0.8055, 0.9455, 0.8365], ["B", 0.7642, 0.8634, 0.718], ["O", 0.4949, 0.8606, 0.7609], ["B", 0.0105, 0.8437, 0.9558], ["O", 0.152, 0.3111, 0.9642], ["O", 0.3502, 0.6379, 0.6564], ["Tm", 0.2088, 0.3172, 0.8733], ["O", 0.6876, 0.8595, 0.6551], ["Tm", 0.0063, 0.1499, 0.7369], ["Tm", 0.4796, 0.0916, 0.8571], ["B", 0.1085, 0.9357, 0.8462], ["O", 0.8231, 0.6019, 0.8281], ["O", 0.5954, 0.4323, 0.8953], ["O", 0.0446, 0.9149, 0.8733], ["Tm", 0.7846, 0.4509, 0.8673], ["O", 0.8836, 0.4491, 0.7578], ["O", 0.5214, 0.0139, 0.9596], ["B", 0.1917, 0.0579, 0.7112], ["O", 0.4843, 0.5095, 0.6544], ["O", 0.5523, 0.689, 0.8406], ["O", 0.1012, 0.1711, 0.9182], ["B", 0.5439, 0.0254, 0.9286], ["O", 0.8538, 0.6601, 0.6546], ["O", 0.14, 0.1433, 0.697], ["O", 0.0409, 0.8688, 0.9237], ["O", 0.4314, 0.4497, 0.8582], ["B", 0.848, 0.3487, 0.7331], ["O", 0.1418, 0.295, 0.7778], ["B", 0.7108, 0.2128, 0.8223], ["O", 0.5427, 0.6906, 0.9026], ["Tm", 0.0268, 0.6389, 0.9243], ["O", 0.9308, 0.6189, 0.7012], ["O", 0.7258, 0.2205, 0.8534], ["O", 0.507, 0.393, 0.7128], ["Tm", 0.6002, 0.5267, 0.8112], ["O", 0.5074, 0.5149, 0.9615], ["B", 0.3603, 0.8012, 0.7763], ["O", 0.4503, 0.0156, 0.6575], ["B", 0.155, 0.3012, 0.9341], ["O", 0.6593, 0.3323, 0.6553], ["B", 0.2996, 0.0017, 0.6646], ["O", 0.0189, 0.0284, 0.6528], ["O", 0.6804, 0.7465, 0.7864], ["B", 0.7704, 0.9885, 0.6694], ["O", 0.9877, 0.5309, 0.6563], ["Tm", 0.8583, 0.0078, 0.9389], ["O", 0.0058, 0.5685, 0.8498], ["O", 0.2431, 0.9515, 0.8425], ["B", 0.7784, 0.4036, 0.7801], ["B", 0.4912, 0.3583, 0.8722], ["O", 0.2971, 0.8687, 0.7601], ["O", 0.6014, 0.0867, 0.8105], ["B", 0.9624, 0.6264, 0.8269], ["Tm", 0.0931, 0.8655, 0.7751], ["O", 0.6719, 0.4362, 0.7765], ["O", 0.1458, 0.0293, 0.7404], ["O", 0.8315, 0.8682, 0.9018], ["O", 0.8116, 0.121, 0.6565], ["Tm", 0.6587, 0.8769, 0.8765], ["O", 0.0704, 0.7126, 0.8075], ["O", 0.8164, 0.9215, 0.7477], ["O", 0.555, 0.3284, 0.8461], ["O", 0.3047, 0.5692, 0.8625], ["Tm", 0.5875, 0.8726, 0.8086], ["Tm", 0.34, 0.6457, 0.9179], ["O", 0.8522, 0.1695, 0.9653], ["O", 0.6666, 0.3559, 0.9634], ["O", 0.0345, 0.9506, 0.8204], ["O", 0.8091, 0.9846, 0.6993], ["Tm", 0.2627, 0.0732, 0.9209], ["B", 0.2924, 0.3779, 0.7696], ["O", 0.7341, 0.3345, 0.7169], ["O", 0.9515, 0.0857, 0.7953], ["O", 0.0039, 0.9692, 0.9672]]}, "definitions": "The barrier for holes is the channel's valence edge less the insulator's, and that for electrons is the insulator's conduction edge less the channel's. By our own rule, the glass's valence edge passes over one filled level for every 20 anions, which in oxides usually puts it 0.2 to 0.7 eV under the highest, and with nitrogen can put it further. Its conduction edge passes over up to as many empty levels that are spread over fewer than ten atoms.", "run_times": ["r²SCAN and HSE06 on the channel's crystal in our DFT code (8 atoms): 8 s on 16 vCPUs (Intel Xeon).", "melt, quench and vibrations of the glass with PET-MAD, 6 runs (120 atoms): 2,386 to 2,698 s each on 4 vCPUs (AMD EPYC).", "r²SCAN relaxation of the glass in our DFT code, 6 runs (120 atoms): 343 to 476 s each on 16 vCPUs (AMD EPYC, Intel Xeon).", "levels of the glass in our DFT code, once with HSE06 and twice with dielectric-dependent PBE0, 6 runs (120 atoms): 217 to 1,059 s each on 16 vCPUs (AMD EPYC, Intel Xeon).", "melt and quench of the insulator on the channel with PET-MAD, 10 runs (285 atoms): 696 to 2,071 s each on 16 vCPUs (AMD EPYC, Intel Xeon).", "r²SCAN relaxation of the stack in our DFT code, 10 runs (381 atoms): 210 to 502 s each on 16 vCPUs (AMD EPYC, Intel Xeon)."]}